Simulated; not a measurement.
{"formula": "Ba2Bi2O5", "space_group": "P2_1/c", "property": "point defect", "of": {"defect": "interstitial O"}, "method": {"name": "r²SCAN supercell at one k-point, searched from several starting structures in PBEsol, corrected for its size, and set against HSE06's band edges, with the energies of the states that are stable or nearly so from a larger supercell of 108 atoms", "program": "VASP 6.6.1, with our DFT code for the band edges and the permittivity, and pydefect 0.10.1 for the correction", "known_error": "This sort of defect wasn't checked systematically, but donors' levels deeper than 0.1 eV were 0.4 eV from measured ones on average, and anion vacancies' 0.6 eV; formation energies were 0.5 eV off for Schottky and Frenkel pairs, nearly all in halides, and a like calculation of neutral oxygen vacancies was 0.8 eV off; those tests had no larger supercell."}, "notes": ["Charges from +2 to −2 were calculated, in a supercell of 54 atoms whose images lie 9.7 Å apart. There, at one mean-value k-point, away from Γ, VASP relaxed 48 defect structures with PBEsol, and then, with r²SCAN, the best at each charge that the defect held. A relaxation stops, often at its first step in the second functional, once it is predicted to gain under 4 meV more in the first or 8 meV in the second, and that gain is counted. One that runs out of steps may have up to 50 meV left. The size correction (after Kumagai and Oba) uses a static permittivity of 16 to 69 by axis.", "Each charge's spin was chosen in PBEsol, at a k-point that splits degenerate levels, so a higher one may be the true one. Only its likeliest places were calculated, so a lower one may have been missed. Only the nearest neighbours are listed, so longer bonds may be left out. In such a compound of Bi, HSE06's gap may be too wide as well as too narrow, and the levels' depths err with it. The edges' error also passes into the formation energies of charged states, and of those with a shallow or localised carrier.", "The remaining notes are on the crystal's structure and ground state.", "With spin–orbit coupling a gap in r²SCAN is usually too narrow, so it needn't be nearer the real one than the gap without."], "caution": "Some of these results are doubtful; see the notes after them.", "values": {"host_band_gap_eV": 2.94, "stable_charges": [0, -2], "further_charges_may_be_stable": true, "transition_levels": [{"charges": "0/-2", "above_valence_band_eV": 1.42, "below_conduction_band_eV": 1.52}], "formation_energy_with_fermi_level_at_valence_band_top_eV": {"0": 1.14, "-2": 3.98}, "formation_energy_with_fermi_level_in_mid_gap_eV": 1.04, "growth_for_these_energies": {"favours_the_defect": "most", "chemical_potentials_from_elements_at_0_K_eV": {"O": -1.13}, "in_equilibrium_with": ["solid BaBiO₃ from the Materials Project"]}, "opposite_growth": {"chemical_potentials_from_elements_at_0_K_eV": {"O": -2.53}, "in_equilibrium_with": ["elemental Bi", "solid Ba₃Bi₂O₆ (structure by analogy)"], "adds_to_formation_energy_eV": 1.4}}, "structure": {"cell": {"a": 7.415, "b": 7.543, "c": 6.167, "beta": 100.4}, "sites": [["Ba", "4e", 0.3664, 0.0759, 0.2243], ["Bi", "4e", 0.1293, 0.6199, 0.2298], ["O", "2a", 0, 0, 0], ["O", "4e", 0.3089, 0.7313, 0.961], ["O", "4e", 0.3138, 0.0874, 0.7567]], "relaxed_in": "r²SCAN", "starting_structure": "a calculated one from the Materials Project"}, "ground_state": {"method": "r²SCAN", "program": "our DFT code", "energy_above_hull_meV_per_atom": 0, "magnetic_order": "none"}, "notes_on_the_results": {"notes": ["Aligned by the mean electrostatic potential, HSE06's valence-band top lies 0.47 eV below r²SCAN's, and its conduction-band bottom 0.16 eV above r²SCAN's, whose gap is 2.31 eV with the supercell's settings. These values leave out spin–orbit coupling, which narrows the ground state's gap by 0.12 eV. Unless it is said below, a deep level stays put while those edges move, so its depth changes by that edge's shift.", "With r²SCAN, VASP also relaxed the states that are stable or nearly so in a larger supercell, of 108 atoms whose images lie 12.9 Å apart, and corrected them likewise. That changed their energies by +0.15 eV at +2, +0.08 eV at +1, +0.07 eV at 0 and +0.09 eV at −2. The results include those changes, while the structures, the relaxation that follows a capture and any other state's energy are the first cell's. Counting from the valence-band top, the first cell alone gave (+2/0) at 0.81 eV; (0/−2) unsettled at 1.41 eV. Not all of that is settled.", "The level (0/−2) is where those two charges cross, but the charge −1 may be stable between them, since the search for a trapped hole found only one that has at most a quarter of its orbital on any one atom, and whose depth this method can't give. Such a carrier can still be a small polaron that one atom shares with its neighbours. By r²SCAN or r²SCAN+rVV10, with the self-interaction taken out, most that we examined had over two thirds of their orbital on seven atoms. The charge of 0 may not be stable at all, since the state at a charge of −1 may lie lower.", "At a charge of −2, it has 3 Bi at 2.20 to 2.40 Å, 1 O at 2.63 Å and 1 Ba at 2.68 Å, and 2 O atoms have moved 0.6 to 0.7 Å away from it. At a charge of 0, it has 2 Bi at 2.03 to 2.45 Å and 1 Ba at 2.85 Å. At a charge of +2, it has 2 Bi at 2.05 to 2.21 Å and 1 Ba at 2.99 Å, and one O atom has moved 1.3 Å towards it.", "From its element at 0 K, whatever else that would form, it costs 1.13 eV less.", "The following capture's numbers are only for information, and aren't settled, since the energy of one of its two charges isn't. At a charge of +2 the defect can capture an electron from the conduction-band bottom, which frees 1.94 eV. The atoms then move, by 8.8 amu^½ Å in mass-weighted distance, and give 0.99 eV to phonons, so the emission peaks at 0.94 eV. Of that relaxation, 0.26 eV is the correction for the cell's size, mostly for the ions' polarisation beyond it. The motion and its forces are only those within the cell. By the forces that set off that motion, the phonons' mean energy is 46 meV, and so the Huang–Rhys factor is 22. That makes the band 0.50 eV wide at half its height in the cold, and 0.60 eV at 300 K. The two states' parabolas cross 0.22 eV up, which is the classical barrier to capture without light. Any error in HSE06's gap passes into these energies. This capture is at the level (+2/+1), 1.00 eV above the valence-band top and 1.94 eV below the conduction-band bottom. That isn't among the levels above, since the state at a charge of +1 misses being stable by 0.24 eV where it comes nearest. In that state, with one unpaired electron and 55% of the atoms' spin on two O and one Bi, it has 2 Bi at 2.05 to 2.35 Å and 1 Ba at 2.89 Å.", "At a charge of +2 at least one starting structure didn't settle, or rearranged the whole cell, and is left out.", "These further numbers aren't settled. A state at a charge of −1 isn't counted, since a carrier might trap itself more deeply. If it is counted, then by r²SCAN's own states, at +2, +1, 0, −1 and −2, the metastable (−1/−2) lies 1.39 eV above the valence-band top. At a charge of −1 the search for a trapped hole found one that is bound by 1.14 eV, but only 22% of it lies on its leading atom. The distortion that traps the hole costs 0.98 eV, so that its light would peak at 0.82 eV.", "At a charge of +2, but for the move of the valence-band top to HSE06's, holes are bound hardly more deeply than in the perfect crystal, if at all, and may lie on the host. So that charge isn't counted. Whether a charge more positive than 0 is stable isn't known, since that turns on an energy that this method can't give.", "These numbers aren't settled, and are only for information. With the Fermi level at the valence-band top, the formation energy came out at −0.38 eV at a charge of +2 and 0.62 eV at +1. Counted from the valence-band top, the runs put the level (+2/0) at 0.76 eV.", "O₂ is taken as no richer than at 1000 K and 1 bar, and all else is at 0 K. With the Fermi level less than 0.95 eV below the conduction-band bottom its energy is below zero, so it would form until it had pushed the Fermi level back.", "The remaining notes are on the crystal's structure and ground state.", "Learned potentials relaxed some other structures of this formula and put them higher, and DFT didn't calculate them, so one may still be lower.", "Without spin–orbit coupling, a wide gap in r²SCAN of an oxide of Bi is typically within about 10% of the measured edge of absorption."]}, "run_times": {"this_property": ["Our DFT code, r²SCAN single point (18 atoms, 36 k-points): 12 s on 4 vCPUs (AMD EPYC).", "Our DFT code, HSE06 single point with band energies (18 atoms, 36 k-points, bands at 6 k-points): 2.6 min on 16 vCPUs (AMD EPYC).", "Our DFT code, r²SCAN single point with band energies (18 atoms, 60 k-points, bands at 4 k-points): 21 s on 4 vCPUs (AMD EPYC).", "Our DFT code, r²SCAN DFPT Γ-point phonons, permittivity and Born charges with their ground state (18 atoms, 48 k-points, further k-points of its own for the field's response): 74 s on 16 vCPUs (AMD EPYC).", "Our DFT code, r²SCAN DFPT Γ-point phonons with their ground state (18 atoms, 160 k-points): 1.9 min on 16 vCPUs (AMD EPYC).", "pydefect, finite-size charge corrections, 51 runs: 2 to 7 s each on 4 vCPUs, summing to 2.5 min.", "Its runs, timed or not, include those on the perfect crystal, and any on an element, but not those behind its hull of competing phases."]}}